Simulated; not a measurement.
{"formula": "NdCo2B2", "space_group": "I4/mmm", "property": "barrier to an atom's migration", "of": {"atom": "B", "mechanism": "vacancy", "path": "the easiest"}, "method": {"name": "r²SCAN in a supercell, on paths from nudged elastic bands in the learned potential PET-OMat", "program": "Our DFT code, with UPET 0.3.1 and ASE 3.30 for the paths", "known_error": ""}, "notes": ["The barrier is the least energy, above the lowest form of one isolated vacancy, at which the hops that were found join into an endless path. The energy to make the vacancy, its binding to other defects, and zero-point motion are left out.", "The supercell has 45 atoms and repeats every 9.1 Å, with the crystal's lattice held. The vacancy is neutral, since the crystal is a metal.", "The potential's own figures and the size corrections come from structures that the learned potential PET-OMat relaxed and DFT didn't. The potential was trained on PBE.", "Each energy has its own size correction, for the strain between the defect and its periodic copies, which the potential finds in a cell of 270 atoms.", "The search follows a limited number of forms and hops, and can miss a lower path.", "Fixed settings of the search for hops, unless a run says otherwise: BFGS relaxes the defect's forms to 0.015 eV/Å or for 150 steps, whichever comes first. Each hop is first relaxed halfway along, in up to 5 of the roomiest ways past the atoms in between. Only hops that may bear on a barrier, and a few more, get a band, by one of those ways. Another way gets one only if its middle lies below that band's top, so a lower way can be missed. A band starts with 5 to 9 images between its ends, and has springs of 1 eV/Å² and the improved tangent. FIRE moves it to 0.3 eV/Å or for 25 steps, and then, with its top image climbing and looser limits for the others, to 0.04 eV/Å or for 80 steps. A band that passes a resting place is split there. A top image that hasn't settled is then moved on its own, by BFGS. A hop is given up if its ends relax to other places, if over 0.12 eV/Å is left on its top image, or if an atom jumps over 2.2 Å between images. In a larger cell BFGS relaxes each form and saddle to 0.01 eV/Å or for 110 steps, with a saddle kept from moving along its unstable mode, or along its band if none is found. It counts as lost there if its fastest atom's distance to one of its 4 nearest neighbours changes by over 0.3 Å. Any band still running 120 minutes into the search is stopped, and so is any relaxation at 180 minutes.", "Fixed settings of the denser bands in PET-OMat: up to 12 hops that still have no saddle, and may decide the easiest path or the barrier that was asked for, get such bands from two starts, and keep the lower. Those have 7 to 35 images between their ends, whatever number the run has set, and springs of 5 eV/Å². FIRE moves them whole for up to 250 steps, and only then do their top images climb, by BFGS. They are given up 220 minutes into the search, and in this potential the search's other two limits on time are 180 minutes longer than usual.", "Fixed settings of DFT's correction of a hop: it takes up to 10 quasi-Newton steps, which start from the potential's force constants and move no atom over 0.2 Å. They end once the next is predicted to change the energy by under 0.02 eV, or 0.06 after the last that is allowed, and that change is added. A saddle whose first forces reach 0.15 eV/Å (rms) is also tested by a step off it, if any step is left.", "The remaining notes are on the crystal's structure and ground state.", "Nd is calculated as trivalent, with its 4f electrons held in the core, so their moment and levels are left out. Its PAW file is pslibrary's, regenerated with an added f projector that was set by agreement with VASP."], "caution": "Some of these results are doubtful; see the notes after them.", "structure": {"cell": {"a": 3.564, "c": 9.954}, "sites": [["Nd", "2a", 0, 0, 0], ["Co", "4d", 0, 0.5, 0.25], ["B", "4e", 0, 0, 0.3352]], "relaxed_in": "r²SCAN", "starting_structure": "a calculated one from the Materials Project"}, "values": {"barrier_eV": 4.25, "path_crosses_the_crystal": "in the ab plane", "hops_calculated_in_DFT": [{"between": "two B sites", "length_Å": 3.04, "saddle_above_the_lowest_form_eV": 4.25}, {"between": "two B sites", "length_Å": 3.56, "direction": "along a", "saddle_above_the_lowest_form_eV": 4.32}], "neighbours_of_the_moving_atom": {"at_the_limiting_saddle": "2 Co at 1.75 to 1.93 Å and 1 B at 1.96 Å", "nearest_other_atom_there": "Nd at 2.41 Å", "nearest_Co_there_had_they_not_moved": "1.12 to 2.04 Å", "nearest_Co_when_it_is_on_its_lattice_site": "4 at 1.97 Å"}, "size_correction_in_the_barrier_eV": -0.02, "by_the_learned_potential_alone": {"barrier_eV": 3.99, "energies_along_the_limiting_hop_without_size_correction_eV": [0.0, 1.08, 3.24, 4.01, 3.75, 3.08, 2.0, 0.6, 0.0], "limiting_hop_bows_by_Å": 1.1}}, "ground_state": {"method": "r²SCAN", "program": "our DFT code", "energy_above_hull_meV_per_atom": 0, "magnetic_order_without_4f_moments": "none"}, "notes_on_the_results": {"notes": ["For the vacancy, DFT's energy is that of a structure which the potential relaxed and DFT didn't, since DFT's forces on it were already small.", "On the potential's vacancy and saddle, r²SCAN found forces of 0.13 eV/Å (rms). Relaxing the saddle in r²SCAN moved atoms by up to 0.12 Å. That took 2 steps for the saddle.", "Of 3 candidate hops, the potential has a finished band for each. With no correction for the cell's size, it has the limiting hop's top at 4.01 eV. The lowest hop that this calculation left to the potential is one of 3.28 Å along c, with its top at 4.05 eV.", "Joining hops into one network in all three directions takes 4.53 eV, by a calculation that rests partly on structures which only the potential relaxed.", "The potential's own barrier is rough, as any over 3 eV is, since a potential learns few cells that are so squeezed.", "In the supercell the potential has 4.01 eV for the saddle that limits its own easiest path, and on the same structures, with no atom moved, a second potential, MACE-MPA-0, has 3.88 eV.", "The remaining notes are on the crystal's structure and ground state.", "Learned potentials relaxed some other structures of this formula and put them higher, and DFT didn't calculate them, so one may still be lower."]}, "run_times": {"this_property": ["The learned potential PET-OMat, relaxations and nudged elastic bands for a vacancy's hops, then single points of the smaller cell in MACE-MPA-0 (44 atoms, at least 3 paths, minima and saddles relaxed again with 269 atoms): 6.2 min on 16 vCPUs (AMD EPYC).", "The learned potential PET-OMat, finite-difference Hessian to precondition DFT's steps, 3 runs (44 atoms): 20 to 27 s each on 4 vCPUs (AMD EPYC), summing to 73 s.", "Our DFT code, r²SCAN single point, 8 runs (44 atoms, 96 k-points): 25 to 95 s each on 16 vCPUs (AMD EPYC), summing to 9.3 min.", "Together these used 4.2 vCPU-hours."]}}